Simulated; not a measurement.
{"formula": "Mg2Te3O8", "space_group": "C2/c", "property": "effective masses", "method": {"name": "r²SCAN without spin–orbit coupling or phonons, as the bare bands' conductivity masses, averaged over each edge's carriers at 300 K", "program": "The DFT code and BoltzTraP2 26.3.1", "known_error": "In our tests against HSE06 with spin–orbit coupling, r²SCAN's mean masses were 8% off for the electrons of 12 semiconductors and 13% off for the holes of nine, which were mostly too light."}, "notes": ["A carrier's mass is the harmonic mean over directions.", "The distance to the next band is the least at one k-point, among the states within 0.1 eV of the edge.", "Coordinates of k are in the reciprocal axes of the conventional cell.", "The remaining notes are on the crystal's structure and ground state.", "The gap in r²SCAN is typically 20 to 30% too narrow, by our tests."], "structure": {"cell": {"a": 12.64, "b": 5.232, "c": 11.616, "beta": 98.52}, "sites": [["Mg", "8f", 0.2322, 0.1917, 0.3528], ["Te", "4e", 0, 0.8405, 0.25], ["Te", "8f", 0.1366, 0.1881, 0.0568], ["O", "8f", 0.0804, 0.0659, 0.3528], ["O", "8f", 0.1143, 0.1334, 0.636], ["O", "8f", 0.2005, 0.3544, 0.1926], ["O", "8f", 0.2369, 0.4916, 0.9733]], "relaxed_in": "r²SCAN", "starting_structure": "a calculated one from the Materials Project"}, "values": {"electron_mass_mₑ": 2.2, "electron_masses_by_direction_mₑ": {"at 4° from a": 1.4, "along b": 2.0, "at 4° from the normal to the ab plane": 5.6}, "electron_density_of_states_mass_mₑ": 2.5, "effective_density_of_conduction_states_at_300_K_per_cm3": 9.9e+19, "conduction_bottom_at": "zone-boundary point k = (1, 0, 0)", "distance_to_the_next_conduction_band_eV": 0.0, "hole_mass_mₑ": 1.7, "hole_masses_by_direction_mₑ": {"along [10−1]": 0.82, "along b": 3.4, "at 5° from [101]": 4.5}, "hole_density_of_states_mass_mₑ": 3.7, "effective_density_of_valence_states_at_300_K_per_cm3": 1.8e+20, "valence_top_at": "zone-boundary point k = (0.5, 0.5, −0.5)", "distance_to_the_next_valence_band_eV": 0.12}, "ground_state": {"method": "r²SCAN", "program": "dft", "energy_above_hull_meV_per_atom": 0, "magnetic_order": "none"}, "run_times": {"this_property": ["r²SCAN single point with band energies, 6 runs (26 atoms, 24 k-points): from 9 s (bands at 60 k-points) to 39 s (bands at 320 k-points) on 16 vCPUs (AMD EPYC), summing to 2.7 min.", "BoltzTraP2, band interpolation and Boltzmann transport (26 atoms, 6 bands, 628 irreducible k-points): 35 s on 4 vCPUs (AMD EPYC).", "Together these used 46 vCPU-minutes."]}}